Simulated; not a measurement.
{"formula": "Ag2GeF6", "space_group": "P2_1/c", "property": "band gap", "method": {"name": "HSE06, without phonons or spin–orbit coupling, but for the values that name the coupling", "program": "dft"}, "notes": ["The change that spin–orbit coupling makes to the gap is from HSE06 made self-consistent with it.", "Coordinates of k are in the reciprocal axes of the conventional cell.", "The remaining notes are on the crystal's structure and ground state.", "The crystal lies 6 meV per atom above another structure of this formula, one from Alexandria in space group P2_1/c too but with its atoms arranged differently."], "structure": {"cell": {"a": 5.761, "b": 5.705, "c": 9.54, "beta": 125.2}, "sites": [["Ag", "4e", 0.2754, 0.044, 0.761], ["Ge", "2a", 0, 0, 0], ["F", "4e", 0.1223, 0.0342, 0.2206], ["F", "4e", 0.2257, 0.7463, 0.0575], ["F", "4e", 0.2871, 0.1852, 0.0399]], "relaxed_in": "r²SCAN", "starting_structure": "a calculated one from the Open Quantum Materials Database"}, "values": {"band_gap_eV": 4.22, "gap_type": "indirect", "valence_top_at": "zone-boundary point k = (0.5, 0, 0)", "conduction_bottom_at": "Γ", "least_direct_gap_eV": 4.28, "least_direct_gap_at": "Γ", "band_gap_with_spin_orbit_eV": 4.11, "least_direct_gap_with_spin_orbit_eV": 4.16}, "ground_state": {"method": "r²SCAN", "program": "dft", "energy_above_hull_meV_per_atom": 6, "band_gap_eV": 2.65, "magnetic_order": "none"}, "notes_on_the_results": {"on_the_method": {"known_error": "In our tests on ten ionic halides to which it gave 4 to 6 eV, HSE06 was 1.1 to 2.6 eV narrower than the measured band gap."}}, "run_times": {"this_property": ["HSE06 single point (18 atoms, 32 k-points): 19 s on 16 vCPUs (AMD EPYC).", "r²SCAN+SOC single point with band energies (18 atoms, 24 k-points, with a search for the band edges over many further k-points): 11 s on 16 vCPUs (AMD EPYC).", "HSE06 single point with band energies (18 atoms, 24 k-points, bands at 4 k-points): 26 s on 16 vCPUs (AMD EPYC).", "HSE06+SOC single point (18 atoms, 24 k-points): 1.8 min on 16 vCPUs (AMD EPYC).", "Together these used 43 vCPU-minutes."]}}